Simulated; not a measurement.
{"material": "amorphous SiO₂/largely crystalline HfO₂ with an oxide layer of 75% Be and 25% Ti", "family": "dipole layers between amorphous silica and largely crystalline hafnia", "design": {"dopant": "Ti", "codopant": "Be", "share": 75}, "added_cations_1e14_per_cm2": {"Be": 5.44, "Ti": 1.81}, "method": "Learned potentials made this structure. NEP89 quenched the two films, and PET-MAD relaxed them, and then, with every mass set to 25 u, melted the middle of the stack at 5000 K, held it at 3200 K for 4.5 ps, cooled it to 1400 K in 9 ps and then to 100 K, and relaxed it. r²SCAN at 500 eV (PAW, Γ point, dipole correction) then relaxed it for up to 12 steps, towards 0.12 eV/Å. Atoms tagged 0 stayed where the potentials put them, and those tagged 2 moved as one body. The undoped stacks' and crystalline oxides' values were calculated beforehand in the DFT code, with the same PAW files. A threshold shift is the vacuum step of a blank, which is the same stack with a layer of HfO₂, less this stack's.", "check_against_measurements": "This method missed its check: for six elements, differences between mean shifts were 0.32 V off, where 0.25 was allowed and predicting no change gives 0.44. That supports a large change's direction, and not its size. The other quantities are unchecked. No measured shift was compared for Be. Measured with Ti alone, in other stacks: about +0.25 V for 1 nm of its oxide (Maeng et al., Applied Physics Letters 96, 082905, 2010).", "limits": "There is no silicon channel, gate metal or fixed charge, and the layer was put at the interface by hand. The potentials have no explicit long-range electrostatics. PET-MAD's energies favour large dipoles more than r²SCAN's do, so it probably exaggerates differences between layers. The slab's free faces can set its gap. The melt's height is fixed by an assumed volume for each oxide, which the added thickness mostly repeats.", "note": "This is one small glass. Its step scatters from glass to glass by 0.6 to 1.2 V, depending on the layer, so only the mean of many is a prediction. A state's shares are as the DFT code divides it among the atoms, and another division would give other shares.", "zero_of_the_shifts": "The blank only adds HfO₂ to HfO₂, which should shift nothing, yet its vacuum step lies 0.26 ± 0.05 V from that of the stack with no layer, for an unknown cause. So the zero of these shifts is unsure by about that much, and those from the blank were mostly more negative than the measured ones.", "threshold_shift_of_all_cells_V": {"mean": 0.125, "standard_error": 0.074, "cells": 128, "mean_from_the_stack_with_no_layer": 0.389}, "r2SCAN": {"vacuum_step_hafnia_less_silica_eV": -1.213, "slab_gap_eV": 3.288, "highest_filled_state_shares": {"Si": 0.01, "O": 0.96, "Hf": 0.02, "Be": 0.01, "Ti": 0.0}, "lowest_empty_state_shares": {"Si": 0.01, "O": 0.19, "Hf": 0.02, "Be": 0.0, "Ti": 0.77}, "threshold_shift_V": -0.034, "largest_force_left_eV_per_angstrom": 0.109, "dopants": {"Be": {"effective_coordination_number": 2.89, "oxygen_bond_angstrom": 1.551, "share_of_its_oxygens_on_Si": 0.6, "share_of_its_oxygens_on_Hf": 0.47}, "Ti": {"effective_coordination_number": 3.89, "oxygen_bond_angstrom": 1.89, "share_of_its_oxygens_on_Si": 0.44, "share_of_its_oxygens_on_Hf": 0.78}}, "Si_O_Si_bridges": 39, "oxygens_on_one_Si": 18, "O_O_bonds": 0}, "structure_from_the_learned_potentials": {"cell_angstrom": [10.5, 10.5, 28.0], "elements": "Si O O O O O O Si O Si O O Si O Si Si O O O O O O O Si O Si Si Si O Si O O Si O Si O O O Si Si O O O O O O Si Si O O O O O O Si Si O O O O O Si Si O O O O Si O Si O Si Hf O O Hf O O Hf Hf Hf O O Hf O O Hf O O O O O O Hf Hf O O Hf O O O O O O O O Hf O O Hf O O Hf Hf O O Hf O O O O O O Hf O Hf O O O Hf O O O Hf Hf Hf Hf O O O O O Hf Hf O Be O O O O O Be O Be Be O Be O Ti O Ti Be", "tags": "111010101010111010011001010101100011111010010110000111001101001101000001211112221112221121212212111211121112221221221211222121111212212121212222111111111111111111", "positions_angstrom": [[8.93, 2.534, 14.009], [3.885, 1.819, 12.553], [4.236, 0.572, 14.953], [4.388, 4.452, 6.274], [1.733, 8.35, 9.547], [7.135, 4.186, 6.207], [8.819, 0.959, 14.569], [8.097, 5.47, 6.582], [7.895, 9.72, 11.143], [2.338, 1.19, 6.018], [6.273, 1.044, 10.042], [5.652, 2.505, 7.651], [5.466, 7.571, 9.852], [6.754, 6.602, 10.158], [8.6, 3.278, 11.179], [0.326, 8.301, 8.643], [5.522, 9.015, 10.563], [5.387, 7.601, 8.251], [7.51, 8.94, 7.185], [5.856, 0.195, 12.612], [1.655, 6.187, 11.226], [2.685, 3.723, 7.986], [7.8, 0.941, 7.775], [10.498, 1.332, 10.432], [9.202, 10.196, 5.629], [6.381, 10.297, 11.118], [0.176, 9.542, 5.961], [1.822, 8.824, 15.284], [9.549, 5.746, 5.881], [3.394, 2.947, 11.487], [4.167, 6.474, 13.041], [5.148, 8.707, 5.989], [6.307, 1.23, 8.423], [0.181, 9.492, 7.575], [2.382, 7.534, 10.771], [10.001, 2.353, 16.96], [9.557, 8.042, 9.664], [3.183, 8.306, 14.68], [7.28, 5.257, 9.325], [5.132, 10.328, 6.246], [8.096, 2.778, 12.636], [1.743, 5.409, 6.046], [5.978, 4.854, 8.488], [10.124, 8.93, 12.188], [0.517, 6.892, 7.853], [3.299, 2.214, 10.0], [0.876, 5.966, 15.592], [0.481, 6.482, 6.279], [0.49, 7.967, 5.493], [2.345, 2.781, 5.56], [3.814, 0.568, 5.7], [3.992, 6.965, 10.468], [2.425, 8.488, 12.134], [9.909, 4.182, 11.147], [2.765, 4.144, 6.416], [6.256, 7.944, 6.921], [7.455, 4.094, 10.408], [8.428, 8.116, 14.607], [8.501, 5.274, 8.157], [4.426, 4.732, 15.364], [6.557, 0.323, 5.583], [7.849, 10.387, 6.514], [4.943, 1.179, 13.605], [10.251, 10.32, 9.93], [1.267, 0.123, 5.388], [0.827, 2.313, 9.468], [5.297, 0.058, 7.871], [2.272, 2.344, 8.731], [1.971, 1.234, 7.602], [5.749, 4.013, 7.097], [7.004, 6.656, 6.302], [9.387, 9.226, 10.788], [10.249, 2.352, 22.176], [4.937, 0.767, 18.401], [7.515, 4.113, 18.926], [0.804, 5.968, 18.588], [10.138, 0.482, 18.646], [3.851, 4.101, 22.603], [2.409, 7.599, 21.081], [5.0, 5.849, 22.169], [3.555, 4.23, 17.262], [9.874, 9.73, 16.368], [1.803, 5.443, 16.83], [10.247, 5.851, 22.185], [6.249, 5.85, 20.584], [6.291, 0.599, 22.55], [0.952, 2.317, 18.434], [9.422, 5.811, 13.262], [9.099, 7.602, 22.612], [5.887, 2.41, 14.153], [9.103, 0.608, 22.611], [2.171, 0.56, 18.875], [9.1, 4.1, 22.606], [4.998, 9.346, 22.175], [0.797, 9.357, 18.409], [0.999, 9.344, 20.6], [10.196, 4.287, 18.584], [8.777, 3.994, 17.185], [6.405, 5.374, 14.136], [1.042, 4.103, 22.549], [4.372, 8.981, 17.615], [8.272, 3.674, 15.021], [9.832, 5.57, 16.075], [3.527, 9.348, 20.787], [10.269, 7.632, 18.519], [0.909, 9.623, 14.162], [0.59, 5.02, 12.459], [8.778, 2.352, 20.787], [1.043, 0.601, 22.549], [7.664, 7.601, 21.078], [2.212, 4.096, 18.954], [3.851, 7.599, 22.602], [10.25, 9.35, 22.187], [6.183, 5.792, 18.45], [8.777, 9.353, 20.8], [3.523, 5.85, 20.786], [8.648, 0.697, 17.224], [1.006, 2.35, 20.594], [4.938, 4.09, 18.763], [7.452, 0.681, 18.977], [0.997, 5.854, 20.598], [3.53, 2.348, 20.793], [6.292, 4.106, 22.55], [6.074, 2.415, 18.49], [3.852, 0.597, 22.606], [6.164, 9.467, 18.378], [4.959, 2.745, 16.684], [7.42, 2.401, 16.97], [4.366, 6.28, 17.731], [7.665, 0.602, 21.083], [2.322, 7.63, 18.856], [8.776, 5.852, 20.797], [6.291, 7.596, 22.546], [8.208, 6.097, 14.693], [7.662, 4.102, 21.078], [3.599, 0.621, 16.913], [4.998, 2.349, 22.182], [1.999, 9.747, 16.627], [6.252, 2.356, 20.599], [7.153, 5.309, 16.672], [1.041, 7.602, 22.559], [6.252, 9.345, 20.593], [2.413, 4.099, 21.077], [2.414, 0.598, 21.079], [1.474, 5.474, 14.227], [0.966, 2.282, 12.734], [7.2, 9.872, 16.796], [4.25, 4.287, 11.417], [0.693, 1.061, 11.887], [2.447, 2.358, 17.016], [0.872, 7.585, 15.743], [4.875, 5.664, 14.179], [8.985, 1.903, 10.431], [1.048, 9.314, 12.606], [3.674, 7.653, 18.002], [6.97, 7.606, 18.856], [4.13, 5.735, 11.691], [10.479, 2.954, 13.701], [6.095, 3.698, 15.347], [1.927, 3.358, 12.138], [9.434, 9.606, 14.654], [3.342, 7.748, 13.306]]}, "structure_after_r2SCAN": {"cell_angstrom": [10.5, 10.5, 28.0], "elements": "Si O O O O O O Si O Si O O Si O Si Si O O O O O O O Si O Si Si Si O Si O O Si O Si O O O Si Si O O O O O O Si Si O O O O O O Si Si O O O O O Si Si O O O O Si O Si O Si Hf O O Hf O O Hf Hf Hf O O Hf O O Hf O O O O O O Hf Hf O O Hf O O O O O O O O Hf O O Hf O O Hf Hf O O Hf O O O O O O Hf O Hf O O O Hf O O O Hf Hf Hf Hf O O O O O Hf Hf O Be O O O O O Be O Be Be O Be O Ti O Ti Be", "tags": "111010101010111010011001010101100011111010010110000111001101001101000001211112221112221121212212111211121112221221221211222121111212212121212222111111111111111111", "positions_angstrom": [[9.27, 2.825, 13.926], [4.146, 2.011, 12.431], [4.572, 0.928, 14.876], [4.388, 4.452, 6.274], [1.786, 8.446, 9.439], [7.135, 4.186, 6.207], [9.226, 1.312, 14.609], [8.097, 5.47, 6.582], [8.035, 9.792, 11.197], [2.338, 1.19, 6.018], [6.337, 1.08, 10.035], [5.652, 2.505, 7.651], [5.562, 7.653, 9.835], [6.82, 6.656, 10.123], [8.729, 3.393, 11.098], [0.326, 8.301, 8.643], [5.673, 9.074, 10.582], [5.387, 7.601, 8.251], [7.51, 8.94, 7.185], [6.07, 0.346, 12.604], [1.801, 6.287, 11.046], [2.685, 3.723, 7.986], [7.8, 0.941, 7.775], [10.504, 1.43, 10.385], [9.202, 10.196, 5.629], [6.528, 10.368, 11.122], [0.176, 9.542, 5.961], [2.3, 9.23, 15.056], [9.549, 5.746, 5.881], [3.585, 3.071, 11.337], [4.446, 6.68, 12.833], [5.148, 8.707, 5.989], [6.307, 1.23, 8.423], [0.181, 9.492, 7.575], [2.496, 7.651, 10.637], [10.515, 2.85, 16.707], [9.645, 8.086, 9.758], [3.63, 8.67, 14.415], [7.283, 5.281, 9.316], [5.132, 10.328, 6.246], [8.388, 2.853, 12.582], [1.743, 5.409, 6.046], [5.978, 4.854, 8.488], [10.348, 9.136, 12.213], [0.517, 6.892, 7.853], [3.372, 2.213, 9.934], [1.328, 6.359, 15.316], [0.481, 6.482, 6.279], [0.49, 7.967, 5.493], [2.345, 2.781, 5.56], [3.814, 0.568, 5.7], [4.076, 7.077, 10.358], [2.595, 8.625, 11.976], [10.033, 4.295, 11.032], [2.765, 4.144, 6.416], [6.256, 7.944, 6.921], [7.493, 4.175, 10.446], [8.813, 8.489, 14.534], [8.501, 5.274, 8.157], [4.857, 5.105, 15.139], [6.557, 0.323, 5.583], [7.849, 10.387, 6.514], [5.227, 1.456, 13.498], [10.311, 10.407, 9.914], [1.267, 0.123, 5.388], [0.838, 2.403, 9.43], [5.297, 0.058, 7.871], [2.272, 2.344, 8.731], [1.971, 1.234, 7.602], [5.749, 4.013, 7.097], [7.004, 6.656, 6.302], [9.527, 9.318, 10.838], [10.851, 2.869, 21.932], [5.49, 1.249, 18.248], [8.074, 4.626, 18.693], [1.374, 6.451, 18.351], [10.718, 1.008, 18.398], [4.453, 4.618, 22.358], [3.011, 8.116, 20.836], [5.602, 6.366, 21.924], [4.074, 4.698, 17.042], [10.38, 10.086, 16.247], [2.303, 5.907, 16.549], [10.849, 6.368, 21.94], [6.851, 6.367, 20.34], [6.893, 1.116, 22.306], [1.453, 2.835, 18.188], [9.721, 6.164, 13.028], [9.701, 8.119, 22.367], [6.181, 2.731, 13.943], [9.705, 1.125, 22.366], [2.745, 1.028, 18.624], [9.702, 4.617, 22.362], [5.6, 9.864, 21.93], [1.307, 9.822, 18.189], [1.601, 9.861, 20.355], [10.756, 4.765, 18.331], [9.286, 4.468, 16.964], [6.801, 5.739, 13.894], [1.644, 4.62, 22.305], [4.901, 9.485, 17.415], [8.631, 4.066, 14.809], [10.288, 5.967, 15.797], [4.129, 9.865, 20.542], [10.808, 8.097, 18.308], [1.344, 10.042, 13.98], [0.774, 5.154, 12.311], [9.38, 2.869, 20.543], [1.645, 1.118, 22.305], [8.266, 8.118, 20.833], [2.77, 4.642, 18.724], [4.453, 8.116, 22.357], [10.852, 9.868, 21.942], [6.717, 6.296, 18.202], [9.379, 9.87, 20.556], [4.125, 6.367, 20.541], [9.189, 1.17, 16.978], [1.608, 2.867, 20.349], [5.495, 4.591, 18.522], [8.028, 1.167, 18.741], [1.599, 6.371, 20.353], [4.132, 2.865, 20.548], [6.894, 4.623, 22.305], [6.618, 2.9, 18.279], [4.454, 1.114, 22.361], [6.717, 9.962, 18.155], [5.47, 3.182, 16.495], [7.939, 2.862, 16.765], [4.903, 6.781, 17.468], [8.267, 1.119, 20.838], [2.876, 8.118, 18.604], [9.378, 6.369, 20.552], [6.893, 8.113, 22.301], [8.572, 6.485, 14.501], [8.264, 4.62, 20.833], [4.065, 1.029, 16.851], [5.6, 2.866, 21.937], [2.499, 10.106, 16.423], [6.854, 2.873, 20.354], [7.652, 5.784, 16.435], [1.643, 8.119, 22.314], [6.854, 9.862, 20.348], [3.015, 4.616, 20.832], [3.016, 1.115, 20.834], [1.83, 5.79, 13.942], [1.172, 2.47, 12.596], [7.715, 10.369, 16.56], [4.42, 4.421, 11.208], [0.714, 1.251, 11.838], [2.951, 2.854, 16.829], [1.304, 7.983, 15.417], [5.276, 5.995, 13.941], [9.0, 2.014, 10.305], [1.311, 9.527, 12.486], [4.209, 8.142, 17.738], [7.522, 8.107, 18.603], [4.247, 5.855, 11.54], [10.796, 3.265, 13.586], [6.506, 4.034, 15.101], [2.132, 3.487, 11.965], [9.872, 9.92, 14.555], [3.634, 7.968, 13.095]]}, "run_times": ["melt and quench of 2 cells with the learned potential PET-MAD, 64 runs (162 atoms): 3,351 to 7,059 s each on 4 vCPUs (AMD EPYC).", "r²SCAN relaxation, 128 runs (162 atoms): 124 to 1,234 s each on 16 vCPUs (AMD EPYC, Intel Xeon).", "HSE06 single point, 4 runs (162 atoms): 381 to 1,154 s each on 16 vCPUs (AMD EPYC, Intel Xeon)."]}